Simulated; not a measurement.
{"title": "GaH(g) → GaH*, on AlN(0001)-2×2 with Al adatoms", "sort": "adsorption of a growth species", "process": "epitaxy on AlN from the vapour, or its doping, pretreatment or contamination", "equation": "GaH(g) → GaH*", "surface": "AlN(0001)-2×2 with Al adatoms: the face that ends in Al, with one adatom over a second-layer atom (the T4 site) and one rest atom in each 2×2 unit. It is clean. In the equation, * marks a group on the surface.", "molecules": ["gallium monohydride"], "series": [{"series": "adsorption of a growth species, as the reaction changes (crystal: AlN; face: (0001)-2×2 with metal adatoms; cover: none)", "what_changes": "the reaction", "here": "GaH(g) → GaH*"}, {"series": "adsorption of a growth species, as the crystal changes (reaction: GaH(g) → GaH*; face: (0001)-2×2 with metal adatoms; cover: none)", "what_changes": "the crystal", "here": "AlN"}, {"series": "adsorption of a growth species, as the face changes (reaction: GaH(g) → GaH*; crystal: AlN; cover: none)", "what_changes": "the face", "here": "(0001)-2×2 with metal adatoms"}], "method": {"slab": "The slab has 8 atomic layers, and was built at the bulk's r²SCAN+rVV10 lattice constants. Its lowest two layers are held, as is the underside's ending of H on three dangling bonds in four and BF₃ on the fourth. The top's reconstruction and cover were chosen, and weren't tested against others. For this record DFT relaxed all but the 45 held atoms of the slab's 120 (Al₅₁B₃N₄₈H₉F₉), in a periodic cell of 10.75 by 10.75 Å at 120° (1.00 nm²) that is 27.5 Å high.", "dft": "Plane-wave PAW DFT in our DFT code, with a cutoff of 570 eV (around which the plane waves fade out), a 2×2 mesh of k-points shifted from Γ by 0.5 and 0.5 of a step, Gaussian smearing of 0.02 eV and a dipole correction. Each gas is one molecule in a box, at the same cutoff. Structures were converged on r²SCAN+rVV10's own forces, to 0.03 eV/Å unless a doubt says otherwise, by our optimiser, in which a learned potential only chooses the next point. Each energy is then a single point with a search for lower electronic states, magnetic ones included. The values in HSE06-D3(BJ), rev-vdW-DF2, RPBE and ωB97M-V are such single points on r²SCAN+rVV10's structures, and not those methods' own minima or saddles. RPBE has no dispersion term, so can put a state that dispersion binds, as it does a large adsorbed molecule, far too high.", "search": "Where a state's sites or forms were searched, that was done with the potential PET-MAD (PET-MAD-S 1.6, learned from r²SCAN without spin), with D3(BJ) added. DFT relaxed the lowest few, and its lowest is given, passing over any that were seen to have split or swapped atoms. A lower form may exist."}, "known_errors": ["This sort of step hasn't been checked against measurements. Where 17 of our saddles' energies from the gas were set against experiments, mostly for small molecules on silicon and metals, r²SCAN+rVV10 was off by 0.38 eV on average (70% of their mean size), and too low in 16. On the same structures the error was 0.30 eV (55%) in rev-vdW-DF2, 0.28 eV (51%) in RPBE.", "On our structures, mostly of non-metals, VASP's single points repeated 133 of r²SCAN+rVV10's barriers to 0.008 eV on average (1% of their mean size), and 159 reaction energies to 0.012 eV (1%). A finer k-mesh moved such values by under 0.01 eV on average (under 1%), and by 0.17 eV at most.", "Energies are electronic ones, extrapolated to no smearing, with no zero-point, thermal or entropy terms and no spin–orbit coupling. They hold for this slab and coverage, and the slab's size wasn't varied for this case."], "doubts": ["Some of these results are doubtful; see the notes after them."], "values": [{"quantity": "adsorption energy", "definition": "The energy with the molecule in the lowest place that was found, less that of the surface and the molecule apart, so it's negative where it binds. No path from the gas was calculated.", "eV": {"r²SCAN+rVV10": -3.14, "HSE06-D3(BJ)": -3.19, "rev-vdW-DF2": -2.72, "RPBE": -2.32, "ωB97M-V": -2.81}, "agreement": "The slab's 4 methods with dispersion agree on the sign, and span 0.47 eV, or 15% of r²SCAN+rVV10's value. RPBE, without dispersion, has the same sign as r²SCAN+rVV10."}], "states": {"about": "All of these are r²SCAN+rVV10's, unless a key names another method. An atom's number is its place in the cell, and a bonded neighbour is any atom within about 1.3 times the sum of the covalent radii, which at a saddle can be a mere contact. Bader's charges are left out where their basins were doubtful, and on a slab with covalent bonds between like atoms, where their signs can mislead. Löwdin's are on another scale, and are too positive by the electrons that their orbitals miss, as their mean shows. A slab's gap and edges are those of the whole thin slab at its k-points, surface states and underside included, so they aren't the material's own. Those points omit Γ, so they can overstate even the slab's gap, and serve only to compare states. Where a molecule has no bound empty level, its LUMO is a state of its box. The dipole is the whole cell's, and is positive where its positive end is on top.", "each": [{"state": "the surface", "formula": "Al₅₁B₃N₄₈H₉F₉", "forms_relaxed_by_dft": 1, "loewdin_charges_e": {"mean of all atoms": 0.03}, "gap_eV": {"r²SCAN+rVV10": 1.52, "HSE06-D3(BJ)": 1.89}, "band_edges_from_the_vacuum_eV": {"r²SCAN+rVV10": {"highest_filled": -4.49, "lowest_empty": -2.97}, "HSE06-D3(BJ)": {"highest_filled": -4.64, "lowest_empty": -2.75}}, "dipole_e_Å": 0.71}, {"state": "GaH in the gas", "formula": "GaH", "bonded_neighbours_Å": {"Ga1": "H2 1.67", "H2": "Ga1 1.67"}, "bader_charges_e": {"Ga1": 0.51, "H2": -0.51}, "loewdin_charges_e": {"Ga1": 0.23, "H2": -0.17, "mean of all atoms": 0.03}, "homo_lumo_gap_eV": {"r²SCAN+rVV10": 3.02, "HSE06-D3(BJ)": 3.52}}, {"state": "GaH on the surface", "formula": "Al₅₁GaB₃N₄₈H₁₀F₉", "forms_relaxed_by_dft": 4, "bonded_neighbours_Å": {"Ga121": "H122 1.57, Al8 2.46, Al119 2.50, Al4 2.95, Al6 2.96", "H122": "Ga121 1.57"}, "loewdin_charges_e": {"Ga121": -0.11, "H122": -0.05, "mean of all atoms": 0.03}, "gap_eV": {"r²SCAN+rVV10": 1.43, "HSE06-D3(BJ)": 1.77}, "band_edges_from_the_vacuum_eV": {"r²SCAN+rVV10": {"highest_filled": -4.46, "lowest_empty": -3.03}, "HSE06-D3(BJ)": {"highest_filled": -4.6, "lowest_empty": -2.82}}, "dipole_e_Å": 0.66, "positions_Å": "Al4 6.26 1.60 16.13; Al6 3.63 3.11 16.13; Al8 6.26 4.64 16.16; Al119 4.39 1.38 18.05; Ga121 5.64 3.53 18.27; H122 5.50 3.31 19.81"}]}, "notes_on_the_results": {"doubts": ["As DFT relaxed the state “GaH on the surface”, Al6–Ga121 formed, and Al5–Ga121 and Al120–Ga121 parted."]}, "run_times": ["relaxations with the learned potential PET-MAD and D3(BJ) (122 atoms): 133 s on 8 vCPUs (AMD EPYC).", "r²SCAN+rVV10 relaxation in our DFT code, with the learned potential PET-MAD choosing the steps, 5 runs (120 to 122 atoms): 83 to 630 s each on 16 vCPUs (AMD EPYC, Intel Xeon, Intel Xeon 6975P-C).", "r²SCAN+rVV10 single point in our DFT code, with a search for lower electronic states, 5 runs (120 to 122 atoms): 127 to 470 s each on 16 vCPUs (AMD EPYC, Intel Xeon, Intel Xeon 6975P-C).", "rev-vdW-DF2 single point in our DFT code, with a search for lower electronic states, 2 runs (120 to 122 atoms): 57 to 127 s each on 16 vCPUs (AMD EPYC, AMD EPYC 9755).", "RPBE single point in our DFT code, with a search for lower electronic states, 2 runs (120 to 122 atoms): 129 to 132 s each on 16 vCPUs (AMD EPYC, Intel Xeon).", "HSE06-D3(BJ) single point in our DFT code, with a search for lower electronic states, 2 runs (120 to 122 atoms): 460 to 775 s each on 16 vCPUs (AMD EPYC, Intel Xeon).", "ωB97M-V single point in our DFT code, with a search for lower electronic states, 2 runs (120 to 122 atoms): 1,648 to 2,994 s each on 16 vCPUs (AMD EPYC, Intel Xeon).", "r²SCAN+rVV10 relaxation of a molecule in our DFT code, with the learned potential PET-MAD choosing the steps (2 atoms): 35 s on 8 vCPUs (AMD EPYC).", "r²SCAN+rVV10 single point of a molecule in our DFT code, with a search for lower electronic states (2 atoms): 52 s on 8 vCPUs (AMD EPYC).", "rev-vdW-DF2 single point of a molecule in our DFT code, with a search for lower electronic states (2 atoms): 16 s on 8 vCPUs (AMD EPYC).", "RPBE single point of a molecule in our DFT code, with a search for lower electronic states (2 atoms): 9 s on 8 vCPUs (AMD EPYC).", "HSE06-D3(BJ) single point of a molecule in our DFT code, with a search for lower electronic states (2 atoms): 16 s on 8 vCPUs (AMD EPYC).", "ωB97M-V single point of a molecule in our DFT code, with a search for lower electronic states (2 atoms): 58 s on 8 vCPUs (AMD EPYC)."]}